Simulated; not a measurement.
{"material": "amorphous Al₀.₆In₀.₄O₁.₂₉N₀.₁₄ on 4H-SiC", "family": "amorphous insulators on GaN and silicon carbide", "design": {"channel": "4H-SiC", "host": "Al", "guest": "In", "share": 0.4, "nitrogen": 0.1}, "what": "one periodic stack of amorphous Al₀.₆In₀.₄O₁.₂₉N₀.₁₄ and 4H-SiC(0001), with two interfaces", "formula": "Al29In19C120H24N8O72Si120", "method": "Quenched from the melt with the learned potential PET-MAD, and partly relaxed in r²SCAN with the channel's inner planes held. The barriers use this stack's line-up, HSE06 edges for the channel, and dielectric-dependent PBE0 edges for the vibrating glass. The channel is two mirrored halves, whose backs are capped with hydrogen and face each other across a gap.", "check_against_measurements": {"summary": "Barriers for holes were compared with 18 photoemission values from three groups, mostly of simple oxides on GaN. A change of insulator within one group's values was 0.63 eV off, against 1.03 eV for predicting no change, but among the metal oxides alone it was hardly better than predicting no change. Barriers for electrons failed the same check (1.6 eV off, no better than no change), and oxynitrides, the interface's own dipole and the other properties are unchecked.", "properties": {"barrier for holes": {"bar": "missed, with an error in a change of 0.63 eV, where 0.5 was allowed and predicting no change gives 1.03", "least_change_taken_as_resolved": "0.65 eV"}}, "failed": {"barrier for electrons": "an error in a change of 1.63 eV, against a bar of 0.50 and 1.60 for predicting no change"}}, "known_limit": "Against 12 measured cases on GaN and SiC, ten of this method's conduction edges were within about 0.8 eV, as often high as low. MgO's was about 3 eV too low, and that of an oxide of Al and Ti 1.5 eV too high. So a change in the barrier for electrons between insulators was no better than predicting none.", "caveats": ["By our own rule, a cell is partly crystallised if its cations' strongest Bragg peak is over half a perfect crystal's. Glassy ones have 0.15 to 0.4 of it, and some lie between.", "The hybrid's gaps of these glasses can miss those of real films by about 2 eV either way. Silica's is 9.9 eV against a measured 8.9 (Afanas'ev and Stesmans, 2000), and MgO's barriers on GaN are 2.3 eV for holes and 0.1 for electrons, against a measured 1.2 and 2.8 (Supardan and colleagues, 2019)."], "against_photoemission": "This very pair wasn't compared. In the check's Al₂O₃ on 4H-SiC, the insulator's conduction edge over the channel's valence edge is 0.82 eV below one group's measured value, and the barrier for holes is 0.71 eV above one group's measured value. Nitrogen moves the valence edge, and this design may miss by another amount.", "quench_ps": 13.8, "partly_crystallised": false, "strongest_bragg_peak_of_the_cations": 0.211, "barriers_ev": {"electrons": -1.275, "holes": 2.047}, "r2scan_gap_at_one_k_point_ev": 1.585, "largest_force_left_ev_angstrom": 0.081, "structure_from_learned_potential": {"lattice_angstrom": [[9.228, 5.328, 0.0], [-9.228, 5.328, 0.0], [0.0, 0.0, 46.034]], "sites_fractional": [["Si", 0.9978, 0.5014, 0.5958], ["Si", 0.1662, 0.8363, 0.5956], ["Si", 0.0038, 0.0031, 0.5968], ["Si", 0.1735, 0.3399, 0.5951], ["Si", 0.3376, 0.6737, 0.5966], ["Si", 0.3306, 0.168, 0.5957], ["Si", 0.5003, 0.5081, 0.5956], ["Si", 0.6669, 0.8399, 0.5965], ["Si", 0.503, 0.0039, 0.5953], ["Si", 0.6668, 0.3352, 0.5944], ["Si", 0.827, 0.6654, 0.5952], ["Si", 0.8345, 0.1718, 0.5957], ["C", 0.1676, 0.6691, 0.583], ["C", 0.3342, 0.0022, 0.5822], ["C", 0.167, 0.1693, 0.5814], ["C", 0.3357, 0.5071, 0.5816], ["C", 0.5014, 0.8379, 0.5815], ["C", 0.499, 0.3375, 0.5827], ["C", 0.6657, 0.6724, 0.5818], ["C", 0.8359, 0.0032, 0.5829], ["C", 0.6668, 0.1691, 0.581], ["C", 0.8325, 0.5019, 0.581], ["C", 0.9983, 0.8338, 0.5826], ["C", 0.0034, 0.3374, 0.5822], ["Si", 0.1669, 0.6669, 0.5412], ["Si", 0.3335, 0.0002, 0.5409], ["Si", 0.1664, 0.1669, 0.5407], ["Si", 0.3338, 0.5015, 0.5407], ["Si", 0.5003, 0.834, 0.5408], ["Si", 0.4996, 0.3341, 0.541], ["Si", 0.6664, 0.6679, 0.5408], ["Si", 0.8338, 0.0003, 0.5413], ["Si", 0.6666, 0.1667, 0.5405], ["Si", 0.8332, 0.5002, 0.5405], ["Si", 0.9995, 0.8334, 0.5411], ["Si", 0.0005, 0.3339, 0.541], ["C", 0.1667, 0.5, 0.527], ["C", 0.3333, 0.8333, 0.527], ["C", 0.1667, 1.0, 0.527], ["C", 0.3333, 0.3333, 0.527], ["C", 0.5, 0.6667, 0.527], ["C", 0.5, 0.1667, 0.527], ["C", 0.6667, 0.5, 0.527], ["C", 0.8333, 0.8333, 0.527], ["C", 0.6667, 1.0, 0.527], ["C", 0.8333, 0.3333, 0.527], ["C", 0.0, 0.6667, 0.527], ["C", 0.0, 0.1667, 0.527], ["Si", 0.1667, 0.5, 0.4859], ["Si", 0.3333, 0.8333, 0.4859], ["Si", 0.1667, 1.0, 0.4859], ["Si", 0.3333, 0.3333, 0.4859], ["Si", 0.5, 0.6667, 0.4859], ["Si", 0.5, 0.1667, 0.4859], ["Si", 0.6667, 0.5, 0.4859], ["Si", 0.8333, 0.8333, 0.4859], ["Si", 0.6667, 1.0, 0.4859], ["Si", 0.8333, 0.3333, 0.4859], ["Si", 0.0, 0.6667, 0.4859], ["Si", 0.0, 0.1667, 0.4859], ["C", 0.1667, 0.6667, 0.4722], ["C", 0.3333, 0.0, 0.4722], ["C", 0.1667, 0.1667, 0.4722], ["C", 0.3333, 0.5, 0.4722], ["C", 0.5, 0.8333, 0.4722], ["C", 0.5, 0.3333, 0.4722], ["C", 0.6667, 0.6667, 0.4722], ["C", 0.8333, 0.0, 0.4722], ["C", 0.6667, 0.1667, 0.4722], ["C", 0.8333, 0.5, 0.4722], ["C", 0.0, 0.8333, 0.4722], ["C", 0.0, 0.3333, 0.4722], ["Si", 0.1667, 0.6667, 0.4312], ["Si", 0.3333, 0.0, 0.4312], ["Si", 0.1667, 0.1667, 0.4312], ["Si", 0.3333, 0.5, 0.4312], ["Si", 0.5, 0.8333, 0.4312], ["Si", 0.5, 0.3333, 0.4312], ["Si", 0.6667, 0.6667, 0.4312], ["Si", 0.8333, 0.0, 0.4312], ["Si", 0.6667, 0.1667, 0.4312], ["Si", 0.8333, 0.5, 0.4312], ["Si", 0.0, 0.8333, 0.4312], ["Si", 0.0, 0.3333, 0.4312], ["C", 1.0, 0.5, 0.4177], ["C", 0.1667, 0.8333, 0.4177], ["C", 0.0, 0.0, 0.4177], ["C", 0.1667, 0.3333, 0.4177], ["C", 0.3333, 0.6667, 0.4177], ["C", 0.3333, 0.1667, 0.4177], ["C", 0.5, 0.5, 0.4177], ["C", 0.6667, 0.8333, 0.4177], ["C", 0.5, 1.0, 0.4177], ["C", 0.6667, 0.3333, 0.4177], ["C", 0.8333, 0.6667, 0.4177], ["C", 0.8333, 0.1667, 0.4177], ["Si", 1.0, 0.5, 0.3765], ["Si", 0.1667, 0.8333, 0.3765], ["Si", 0.0, 0.0, 0.3765], ["Si", 0.1667, 0.3333, 0.3765], ["Si", 0.3333, 0.6667, 0.3765], ["Si", 0.3333, 0.1667, 0.3765], ["Si", 0.5, 0.5, 0.3765], ["Si", 0.6667, 0.8333, 0.3765], ["Si", 0.5, 1.0, 0.3765], ["Si", 0.6667, 0.3333, 0.3765], ["Si", 0.8333, 0.6667, 0.3765], ["Si", 0.8333, 0.1667, 0.3765], ["C", 0.1667, 0.6667, 0.3628], ["C", 0.3333, 0.0, 0.3628], ["C", 0.1667, 0.1667, 0.3628], ["C", 0.3333, 0.5, 0.3628], ["C", 0.5, 0.8333, 0.3628], ["C", 0.5, 0.3333, 0.3628], ["C", 0.6667, 0.6667, 0.3628], ["C", 0.8333, 0.0, 0.3628], ["C", 0.6667, 0.1667, 0.3628], ["C", 0.8333, 0.5, 0.3628], ["C", 0.0, 0.8333, 0.3628], ["C", 0.0, 0.3333, 0.3628], ["H", 0.1667, 0.6667, 0.3396], ["H", 0.3333, 0.0, 0.3396], ["H", 0.1667, 0.1667, 0.3396], ["H", 0.3333, 0.5, 0.3396], ["H", 0.5, 0.8333, 0.3396], ["H", 0.5, 0.3333, 0.3396], ["H", 0.6667, 0.6667, 0.3396], ["H", 0.8333, 0.0, 0.3396], ["H", 0.6667, 0.1667, 0.3396], ["H", 0.8333, 0.5, 0.3396], ["H", 0.0, 0.8333, 0.3396], ["H", 0.0, 0.3333, 0.3396], ["Si", 0.9977, 0.5017, 0.9995], ["Si", 0.1628, 0.8308, 0.0003], ["Si", 0.9972, 0.0018, 0.0013], ["Si", 0.1654, 0.334, 0.9988], ["Si", 0.3326, 0.6687, 0.0006], ["Si", 0.3315, 0.1637, 0.999], ["Si", 0.4949, 0.4991, 0.0008], ["Si", 0.6693, 0.8325, 0.0016], ["Si", 0.5047, 0.9983, 0.9981], ["Si", 0.6595, 0.3351, 0.9977], ["Si", 0.8324, 0.6692, 0.001], ["Si", 0.83, 0.1666, 0.0005], ["C", 0.1644, 0.6667, 0.0141], ["C", 0.334, 0.9977, 0.0116], ["C", 0.1667, 0.1676, 0.0129], ["C", 0.3287, 0.4994, 0.0137], ["C", 0.502, 0.8337, 0.0139], ["C", 0.4947, 0.3309, 0.0138], ["C", 0.6648, 0.6648, 0.014], ["C", 0.8323, 0.0018, 0.0151], ["C", 0.6647, 0.1696, 0.0124], ["C", 0.8292, 0.4995, 0.0129], ["C", 0.9992, 0.8357, 0.0144], ["C", 0.9989, 0.3339, 0.0126], ["Si", 0.1661, 0.6666, 0.0548], ["Si", 0.3339, 0.9997, 0.0539], ["Si", 0.1672, 0.1674, 0.0544], ["Si", 0.332, 0.4994, 0.0546], ["Si", 0.5005, 0.8338, 0.0547], ["Si", 0.4991, 0.3325, 0.0545], ["Si", 0.6663, 0.6661, 0.055], ["Si", 0.833, 0.0004, 0.0553], ["Si", 0.6661, 0.1674, 0.054], ["Si", 0.8321, 0.4994, 0.0542], ["Si", 0.9999, 0.8337, 0.0551], ["Si", 0.0001, 0.3336, 0.0543], ["C", 0.1667, 0.5, 0.0683], ["C", 0.3333, 0.8333, 0.0683], ["C", 0.1667, 1.0, 0.0683], ["C", 0.3333, 0.3333, 0.0683], ["C", 0.5, 0.6667, 0.0683], ["C", 0.5, 0.1667, 0.0683], ["C", 0.6667, 0.5, 0.0683], ["C", 0.8333, 0.8333, 0.0683], ["C", 0.6667, 1.0, 0.0683], ["C", 0.8333, 0.3333, 0.0683], ["C", 0.0, 0.6667, 0.0683], ["C", 0.0, 0.1667, 0.0683], ["Si", 0.1667, 0.5, 0.1094], ["Si", 0.3333, 0.8333, 0.1094], ["Si", 0.1667, 1.0, 0.1094], ["Si", 0.3333, 0.3333, 0.1094], ["Si", 0.5, 0.6667, 0.1094], ["Si", 0.5, 0.1667, 0.1094], ["Si", 0.6667, 0.5, 0.1094], ["Si", 0.8333, 0.8333, 0.1094], ["Si", 0.6667, 1.0, 0.1094], ["Si", 0.8333, 0.3333, 0.1094], ["Si", 0.0, 0.6667, 0.1094], ["Si", 0.0, 0.1667, 0.1094], ["C", 0.1667, 0.6667, 0.1231], ["C", 0.3333, 0.0, 0.1231], ["C", 0.1667, 0.1667, 0.1231], ["C", 0.3333, 0.5, 0.1231], ["C", 0.5, 0.8333, 0.1231], ["C", 0.5, 0.3333, 0.1231], ["C", 0.6667, 0.6667, 0.1231], ["C", 0.8333, 0.0, 0.1231], ["C", 0.6667, 0.1667, 0.1231], ["C", 0.8333, 0.5, 0.1231], ["C", 0.0, 0.8333, 0.1231], ["C", 0.0, 0.3333, 0.1231], ["Si", 0.1667, 0.6667, 0.1641], ["Si", 0.3333, 0.0, 0.1641], ["Si", 0.1667, 0.1667, 0.1641], ["Si", 0.3333, 0.5, 0.1641], ["Si", 0.5, 0.8333, 0.1641], ["Si", 0.5, 0.3333, 0.1641], ["Si", 0.6667, 0.6667, 0.1641], ["Si", 0.8333, 0.0, 0.1641], ["Si", 0.6667, 0.1667, 0.1641], ["Si", 0.8333, 0.5, 0.1641], ["Si", 0.0, 0.8333, 0.1641], ["Si", 0.0, 0.3333, 0.1641], ["C", 1.0, 0.5, 0.1776], ["C", 0.1667, 0.8333, 0.1776], ["C", 0.0, 0.0, 0.1776], ["C", 0.1667, 0.3333, 0.1776], ["C", 0.3333, 0.6667, 0.1776], ["C", 0.3333, 0.1667, 0.1776], ["C", 0.5, 0.5, 0.1776], ["C", 0.6667, 0.8333, 0.1776], ["C", 0.5, 1.0, 0.1776], ["C", 0.6667, 0.3333, 0.1776], ["C", 0.8333, 0.6667, 0.1776], ["C", 0.8333, 0.1667, 0.1776], ["Si", 1.0, 0.5, 0.2188], ["Si", 0.1667, 0.8333, 0.2188], ["Si", 0.0, 0.0, 0.2188], ["Si", 0.1667, 0.3333, 0.2188], ["Si", 0.3333, 0.6667, 0.2188], ["Si", 0.3333, 0.1667, 0.2188], ["Si", 0.5, 0.5, 0.2188], ["Si", 0.6667, 0.8333, 0.2188], ["Si", 0.5, 1.0, 0.2188], ["Si", 0.6667, 0.3333, 0.2188], ["Si", 0.8333, 0.6667, 0.2188], ["Si", 0.8333, 0.1667, 0.2188], ["C", 0.1667, 0.6667, 0.2325], ["C", 0.3333, 0.0, 0.2325], ["C", 0.1667, 0.1667, 0.2325], ["C", 0.3333, 0.5, 0.2325], ["C", 0.5, 0.8333, 0.2325], ["C", 0.5, 0.3333, 0.2325], ["C", 0.6667, 0.6667, 0.2325], ["C", 0.8333, 0.0, 0.2325], ["C", 0.6667, 0.1667, 0.2325], ["C", 0.8333, 0.5, 0.2325], ["C", 0.0, 0.8333, 0.2325], ["C", 0.0, 0.3333, 0.2325], ["H", 0.1667, 0.6667, 0.2557], ["H", 0.3333, 0.0, 0.2557], ["H", 0.1667, 0.1667, 0.2557], ["H", 0.3333, 0.5, 0.2557], ["H", 0.5, 0.8333, 0.2557], ["H", 0.5, 0.3333, 0.2557], ["H", 0.6667, 0.6667, 0.2557], ["H", 0.8333, 0.0, 0.2557], ["H", 0.6667, 0.1667, 0.2557], ["H", 0.8333, 0.5, 0.2557], ["H", 0.0, 0.8333, 0.2557], ["H", 0.0, 0.3333, 0.2557], ["O", 0.6925, 0.8913, 0.7317], ["O", 0.1808, 0.1951, 0.6756], ["O", 0.3437, 0.5238, 0.6772], ["O", 0.3572, 0.6903, 0.6323], ["Al", 0.8209, 0.1928, 0.6989], ["O", 0.9603, 0.6284, 0.9104], ["N", 0.4321, 0.9075, 0.7944], ["O", 0.1548, 0.6536, 0.8027], ["Al", 0.1791, 0.239, 0.8238], ["O", 0.5124, 0.0065, 0.6318], ["N", 0.9329, 0.7954, 0.7955], ["O", 0.8289, 0.2017, 0.7363], ["O", 0.6933, 0.8398, 0.966], ["In", 0.1359, 0.6344, 0.8896], ["Al", 0.5988, 0.1889, 0.857], ["In", 0.2723, 0.7581, 0.7657], ["In", 0.8961, 0.0859, 0.8804], ["Al", 0.5216, 0.8573, 0.7184], ["Al", 0.6368, 0.3685, 0.794], ["Al", 0.4793, 0.3428, 0.9483], ["In", 0.8062, 0.8308, 0.7003], ["O", 0.4454, 0.7036, 0.8582], ["Al", 0.8209, 0.0415, 0.7518], ["O", 0.0215, 0.0103, 0.6324], ["In", 0.3244, 0.8385, 0.6614], ["O", 0.6698, 0.3334, 0.6301], ["O", 0.4942, 0.3693, 0.672], ["O", 0.8391, 0.6275, 0.8584], ["In", 0.5304, 0.8904, 0.8329], ["N", 0.6999, 0.0908, 0.8568], ["In", 0.3575, 0.0899, 0.7262], ["In", 0.0409, 0.7613, 0.7207], ["O", 0.7346, 0.0634, 0.7829], ["Al", 0.3287, 0.3633, 0.6607], ["O", 0.0971, 0.8459, 0.8659], ["Al", 0.159, 0.0233, 0.6624], ["O", 0.0037, 0.888, 0.9193], ["O", 0.8203, 0.8603, 0.8706], ["O", 0.5263, 0.9902, 0.963], ["Al", 0.9752, 0.1504, 0.945], ["O", 0.1805, 0.1799, 0.7883], ["O", 0.8033, 0.4735, 0.7746], ["Al", 0.6591, 0.5239, 0.659], ["O", 0.5094, 0.005, 0.7343], ["O", 0.3358, 0.1655, 0.9622], ["Al", 0.7919, 0.6399, 0.7728], ["O", 0.7417, 0.6952, 0.9142], ["N", 0.3192, 0.017, 0.6821], ["O", 0.4243, 0.0563, 0.845], ["O", 0.5014, 0.5257, 0.6314], ["O", 0.2004, 0.9797, 0.8149], ["O", 0.1486, 0.6785, 0.6851], ["O", 0.8226, 0.0041, 0.9235], ["In", 0.8397, 0.1805, 0.8206], ["Al", 0.4058, 0.2935, 0.8822], ["O", 0.8506, 0.6916, 0.9651], ["Al", 0.2286, 0.3852, 0.9255], ["O", 0.9847, 0.3623, 0.8004], ["O", 0.063, 0.2384, 0.9117], ["O", 0.3821, 0.3598, 0.9168], ["Al", 0.1286, 0.4986, 0.8206], ["Al", 0.6605, 0.9651, 0.9445], ["O", 0.8275, 0.1511, 0.9646], ["N", 0.0065, 0.8599, 0.6842], ["O", 0.2912, 0.22, 0.85], ["O", 0.1862, 0.9176, 0.7544], ["Al", 0.8412, 0.8369, 0.9413], ["In", 0.9501, 0.4066, 0.7582], ["O", 0.6179, 0.5281, 0.7943], ["O", 0.3345, 0.6728, 0.966], ["Al", 0.5691, 0.0555, 0.7708], ["O", 0.6532, 0.8475, 0.6324], ["Al", 0.0933, 0.9765, 0.7807], ["O", 0.966, 0.3449, 0.6822], ["Al", 0.2442, 0.0259, 0.8568], ["Al", 0.9131, 0.7566, 0.8895], ["O", 0.9799, 0.4969, 0.6312], ["Al", 0.8306, 0.3523, 0.6536], ["In", 0.2236, 0.9742, 0.9292], ["O", 0.8308, 0.707, 0.7373], ["O", 0.3211, 0.1601, 0.6311], ["In", 0.4875, 0.5753, 0.824], ["O", 0.2557, 0.4359, 0.822], ["O", 0.6792, 0.1768, 0.6769], ["O", 0.0801, 0.6094, 0.741], ["O", 0.1422, 0.8186, 0.9645], ["O", 0.1278, 0.3748, 0.7424], ["N", 0.5155, 0.1877, 0.7821], ["O", 0.3063, 0.1012, 0.8932], ["Al", 0.681, 0.4658, 0.8599], ["O", 0.2718, 0.8125, 0.9149], ["O", 0.6432, 0.6678, 0.6763], ["In", 0.1934, 0.5263, 0.7065], ["O", 0.3672, 0.7055, 0.7315], ["O", 0.4815, 0.4882, 0.9659], ["O", 0.2612, 0.5544, 0.913], ["O", 0.1633, 0.8399, 0.6316], ["O", 0.9896, 0.0494, 0.7534], ["O", 0.9869, 0.0076, 0.9654], ["In", 0.0064, 0.1898, 0.6543], ["Al", 0.3618, 0.7301, 0.9308], ["N", 0.9893, 0.1197, 0.8374], ["O", 0.1488, 0.3163, 0.9623], ["In", 0.4963, 0.1847, 0.6598], ["O", 0.8044, 0.6489, 0.6304], ["O", 0.7978, 0.4869, 0.6739], ["O", 0.6733, 0.3446, 0.8319], ["O", 0.528, 0.4913, 0.8634], ["O", 0.0583, 0.5325, 0.8521], ["O", 0.6329, 0.339, 0.9626], ["In", 0.0269, 0.7149, 0.8274], ["Al", 0.384, 0.0447, 0.806], ["O", 0.1949, 0.3476, 0.6304], ["In", 0.5983, 0.7172, 0.8883], ["Al", 0.6737, 0.011, 0.6534], ["Al", 0.9831, 0.6567, 0.9476], ["O", 0.3055, 0.2408, 0.7338], ["O", 0.9944, 0.5166, 0.9645], ["In", 0.9809, 0.6757, 0.6578], ["In", 0.8536, 0.8852, 0.8258], ["Al", 0.1611, 0.2321, 0.7513], ["O", 0.5871, 0.3065, 0.8833], ["Al", 0.4986, 0.6774, 0.6567], ["N", 0.8257, 0.1777, 0.6324], ["O", 0.522, 0.8499, 0.6791], ["O", 0.6389, 0.7903, 0.8137], ["O", 0.541, 0.8304, 0.9189], ["O", 0.8184, 0.0377, 0.6825]]}, "structure_after_r2scan": {"lattice_angstrom": [[9.228, 5.328, 0.0], [-9.228, 5.328, 0.0], [0.0, 0.0, 46.034]], "sites_fractional": [["Si", 0.998, 0.4991, 0.5955], ["Si", 0.1665, 0.8342, 0.5954], ["Si", 0.004, 0.0008, 0.5965], ["Si", 0.1738, 0.3379, 0.5949], ["Si", 0.3378, 0.6712, 0.5962], ["Si", 0.331, 0.1661, 0.5954], ["Si", 0.5006, 0.5055, 0.5952], ["Si", 0.6671, 0.8374, 0.596], ["Si", 0.5032, 0.0018, 0.595], ["Si", 0.6673, 0.3334, 0.5942], ["Si", 0.8273, 0.6633, 0.5951], ["Si", 0.8346, 0.1696, 0.5955], ["C", 0.1676, 0.6672, 0.583], ["C", 0.3345, 0.0005, 0.5822], ["C", 0.1672, 0.1675, 0.5813], ["C", 0.3359, 0.5049, 0.5814], ["C", 0.5015, 0.836, 0.5813], ["C", 0.4995, 0.3355, 0.5826], ["C", 0.6661, 0.6703, 0.5817], ["C", 0.8361, 0.0014, 0.5828], ["C", 0.6671, 0.1675, 0.581], ["C", 0.8329, 0.5003, 0.581], ["C", 0.9985, 0.8318, 0.5826], ["C", 0.0035, 0.3355, 0.5821], ["Si", 0.1669, 0.6665, 0.5412], ["Si", 0.3336, 0.9999, 0.5409], ["Si", 0.1664, 0.1665, 0.5407], ["Si", 0.3338, 0.5012, 0.5406], ["Si", 0.5003, 0.8337, 0.5406], ["Si", 0.4996, 0.3337, 0.541], ["Si", 0.6664, 0.6676, 0.5407], ["Si", 0.8339, 0.0, 0.5413], ["Si", 0.6666, 0.1664, 0.5404], ["Si", 0.8333, 0.4999, 0.5404], ["Si", 0.9994, 0.833, 0.541], ["Si", 0.0006, 0.3335, 0.5409], ["C", 0.1667, 0.5, 0.527], ["C", 0.3333, 0.8333, 0.527], ["C", 0.1667, 1.0, 0.527], ["C", 0.3333, 0.3333, 0.527], ["C", 0.5, 0.6667, 0.527], ["C", 0.5, 0.1667, 0.527], ["C", 0.6667, 0.5, 0.527], ["C", 0.8333, 0.8333, 0.527], ["C", 0.6667, 1.0, 0.527], ["C", 0.8333, 0.3333, 0.527], ["C", 0.0, 0.6667, 0.527], ["C", 0.0, 0.1667, 0.527], ["Si", 0.1667, 0.5, 0.4859], ["Si", 0.3333, 0.8333, 0.4859], ["Si", 0.1667, 1.0, 0.4859], ["Si", 0.3333, 0.3333, 0.4859], ["Si", 0.5, 0.6667, 0.4859], ["Si", 0.5, 0.1667, 0.4859], ["Si", 0.6667, 0.5, 0.4859], ["Si", 0.8333, 0.8333, 0.4859], ["Si", 0.6667, 1.0, 0.4859], ["Si", 0.8333, 0.3333, 0.4859], ["Si", 0.0, 0.6667, 0.4859], ["Si", 0.0, 0.1667, 0.4859], ["C", 0.1667, 0.6667, 0.4722], ["C", 0.3333, 0.0, 0.4722], ["C", 0.1667, 0.1667, 0.4722], ["C", 0.3333, 0.5, 0.4722], ["C", 0.5, 0.8333, 0.4722], ["C", 0.5, 0.3333, 0.4722], ["C", 0.6667, 0.6667, 0.4722], ["C", 0.8333, 0.0, 0.4722], ["C", 0.6667, 0.1667, 0.4722], ["C", 0.8333, 0.5, 0.4722], ["C", 0.0, 0.8333, 0.4722], ["C", 0.0, 0.3333, 0.4722], ["Si", 0.1667, 0.6667, 0.4312], ["Si", 0.3333, 0.0, 0.4312], ["Si", 0.1667, 0.1667, 0.4312], ["Si", 0.3333, 0.5, 0.4312], ["Si", 0.5, 0.8333, 0.4312], ["Si", 0.5, 0.3333, 0.4312], ["Si", 0.6667, 0.6667, 0.4312], ["Si", 0.8333, 0.0, 0.4312], ["Si", 0.6667, 0.1667, 0.4312], ["Si", 0.8333, 0.5, 0.4312], ["Si", 0.0, 0.8333, 0.4312], ["Si", 0.0, 0.3333, 0.4312], ["C", 1.0, 0.5, 0.4177], ["C", 0.1667, 0.8333, 0.4177], ["C", 0.0, 0.0, 0.4177], ["C", 0.1667, 0.3333, 0.4177], ["C", 0.3333, 0.6667, 0.4177], ["C", 0.3333, 0.1667, 0.4177], ["C", 0.5, 0.5, 0.4177], ["C", 0.6667, 0.8333, 0.4177], ["C", 0.5, 1.0, 0.4177], ["C", 0.6667, 0.3333, 0.4177], ["C", 0.8333, 0.6667, 0.4177], ["C", 0.8333, 0.1667, 0.4177], ["Si", 1.0, 0.5, 0.3765], ["Si", 0.1667, 0.8333, 0.3765], ["Si", 0.0, 0.0, 0.3765], ["Si", 0.1667, 0.3333, 0.3765], ["Si", 0.3333, 0.6667, 0.3765], ["Si", 0.3333, 0.1667, 0.3765], ["Si", 0.5, 0.5, 0.3765], ["Si", 0.6667, 0.8333, 0.3765], ["Si", 0.5, 1.0, 0.3765], ["Si", 0.6667, 0.3333, 0.3765], ["Si", 0.8333, 0.6667, 0.3765], ["Si", 0.8333, 0.1667, 0.3765], ["C", 0.1667, 0.6667, 0.3628], ["C", 0.3333, 0.0, 0.3628], ["C", 0.1667, 0.1667, 0.3628], ["C", 0.3333, 0.5, 0.3628], ["C", 0.5, 0.8333, 0.3628], ["C", 0.5, 0.3333, 0.3628], ["C", 0.6667, 0.6667, 0.3628], ["C", 0.8333, 0.0, 0.3628], ["C", 0.6667, 0.1667, 0.3628], ["C", 0.8333, 0.5, 0.3628], ["C", 0.0, 0.8333, 0.3628], ["C", 0.0, 0.3333, 0.3628], ["H", 0.1667, 0.6667, 0.3396], ["H", 0.3333, 0.0, 0.3396], ["H", 0.1667, 0.1667, 0.3396], ["H", 0.3333, 0.5, 0.3396], ["H", 0.5, 0.8333, 0.3396], ["H", 0.5, 0.3333, 0.3396], ["H", 0.6667, 0.6667, 0.3396], ["H", 0.8333, 0.0, 0.3396], ["H", 0.6667, 0.1667, 0.3396], ["H", 0.8333, 0.5, 0.3396], ["H", 0.0, 0.8333, 0.3396], ["H", 0.0, 0.3333, 0.3396], ["Si", 0.9982, 0.4994, 0.9996], ["Si", 0.1632, 0.8288, 0.0004], ["Si", 0.9977, 0.9997, 0.0012], ["Si", 0.1656, 0.3321, 0.999], ["Si", 0.3329, 0.6668, 0.0006], ["Si", 0.3316, 0.1616, 0.9992], ["Si", 0.4947, 0.4973, 0.0005], ["Si", 0.6695, 0.8303, 0.0015], ["Si", 0.5053, 0.9964, 0.9979], ["Si", 0.6606, 0.3336, 0.9977], ["Si", 0.8331, 0.6671, 0.001], ["Si", 0.8305, 0.1648, 0.0002], ["C", 0.165, 0.665, 0.0141], ["C", 0.3345, 0.996, 0.0115], ["C", 0.1669, 0.1658, 0.0128], ["C", 0.3293, 0.498, 0.0136], ["C", 0.5023, 0.8319, 0.0138], ["C", 0.4954, 0.3298, 0.0137], ["C", 0.665, 0.6627, 0.0138], ["C", 0.8325, 0.0, 0.0148], ["C", 0.6653, 0.168, 0.0122], ["C", 0.83, 0.498, 0.0129], ["C", 0.9996, 0.8341, 0.0143], ["C", 0.9991, 0.3319, 0.0125], ["Si", 0.1662, 0.6663, 0.0547], ["Si", 0.334, 0.9993, 0.054], ["Si", 0.1672, 0.167, 0.0544], ["Si", 0.332, 0.4991, 0.0546], ["Si", 0.5006, 0.8335, 0.0546], ["Si", 0.4991, 0.3323, 0.0545], ["Si", 0.6662, 0.6656, 0.0549], ["Si", 0.833, 0.0001, 0.0552], ["Si", 0.6662, 0.1671, 0.0539], ["Si", 0.8321, 0.4991, 0.0543], ["Si", 0.9999, 0.8335, 0.055], ["Si", 0.0, 0.3333, 0.0543], ["C", 0.1667, 0.5, 0.0683], ["C", 0.3333, 0.8333, 0.0683], ["C", 0.1667, 1.0, 0.0683], ["C", 0.3333, 0.3333, 0.0683], ["C", 0.5, 0.6667, 0.0683], ["C", 0.5, 0.1667, 0.0683], ["C", 0.6667, 0.5, 0.0683], ["C", 0.8333, 0.8333, 0.0683], ["C", 0.6667, 1.0, 0.0683], ["C", 0.8333, 0.3333, 0.0683], ["C", 0.0, 0.6667, 0.0683], ["C", 0.0, 0.1667, 0.0683], ["Si", 0.1667, 0.5, 0.1094], ["Si", 0.3333, 0.8333, 0.1094], ["Si", 0.1667, 1.0, 0.1094], ["Si", 0.3333, 0.3333, 0.1094], ["Si", 0.5, 0.6667, 0.1094], ["Si", 0.5, 0.1667, 0.1094], ["Si", 0.6667, 0.5, 0.1094], ["Si", 0.8333, 0.8333, 0.1094], ["Si", 0.6667, 1.0, 0.1094], ["Si", 0.8333, 0.3333, 0.1094], ["Si", 0.0, 0.6667, 0.1094], ["Si", 0.0, 0.1667, 0.1094], ["C", 0.1667, 0.6667, 0.1231], ["C", 0.3333, 0.0, 0.1231], ["C", 0.1667, 0.1667, 0.1231], ["C", 0.3333, 0.5, 0.1231], ["C", 0.5, 0.8333, 0.1231], ["C", 0.5, 0.3333, 0.1231], ["C", 0.6667, 0.6667, 0.1231], ["C", 0.8333, 0.0, 0.1231], ["C", 0.6667, 0.1667, 0.1231], ["C", 0.8333, 0.5, 0.1231], ["C", 0.0, 0.8333, 0.1231], ["C", 0.0, 0.3333, 0.1231], ["Si", 0.1667, 0.6667, 0.1641], ["Si", 0.3333, 0.0, 0.1641], ["Si", 0.1667, 0.1667, 0.1641], ["Si", 0.3333, 0.5, 0.1641], ["Si", 0.5, 0.8333, 0.1641], ["Si", 0.5, 0.3333, 0.1641], ["Si", 0.6667, 0.6667, 0.1641], ["Si", 0.8333, 0.0, 0.1641], ["Si", 0.6667, 0.1667, 0.1641], ["Si", 0.8333, 0.5, 0.1641], ["Si", 0.0, 0.8333, 0.1641], ["Si", 0.0, 0.3333, 0.1641], ["C", 1.0, 0.5, 0.1776], ["C", 0.1667, 0.8333, 0.1776], ["C", 0.0, 0.0, 0.1776], ["C", 0.1667, 0.3333, 0.1776], ["C", 0.3333, 0.6667, 0.1776], ["C", 0.3333, 0.1667, 0.1776], ["C", 0.5, 0.5, 0.1776], ["C", 0.6667, 0.8333, 0.1776], ["C", 0.5, 1.0, 0.1776], ["C", 0.6667, 0.3333, 0.1776], ["C", 0.8333, 0.6667, 0.1776], ["C", 0.8333, 0.1667, 0.1776], ["Si", 1.0, 0.5, 0.2188], ["Si", 0.1667, 0.8333, 0.2188], ["Si", 0.0, 0.0, 0.2188], ["Si", 0.1667, 0.3333, 0.2188], ["Si", 0.3333, 0.6667, 0.2188], ["Si", 0.3333, 0.1667, 0.2188], ["Si", 0.5, 0.5, 0.2188], ["Si", 0.6667, 0.8333, 0.2188], ["Si", 0.5, 1.0, 0.2188], ["Si", 0.6667, 0.3333, 0.2188], ["Si", 0.8333, 0.6667, 0.2188], ["Si", 0.8333, 0.1667, 0.2188], ["C", 0.1667, 0.6667, 0.2325], ["C", 0.3333, 0.0, 0.2325], ["C", 0.1667, 0.1667, 0.2325], ["C", 0.3333, 0.5, 0.2325], ["C", 0.5, 0.8333, 0.2325], ["C", 0.5, 0.3333, 0.2325], ["C", 0.6667, 0.6667, 0.2325], ["C", 0.8333, 0.0, 0.2325], ["C", 0.6667, 0.1667, 0.2325], ["C", 0.8333, 0.5, 0.2325], ["C", 0.0, 0.8333, 0.2325], ["C", 0.0, 0.3333, 0.2325], ["H", 0.1667, 0.6667, 0.2557], ["H", 0.3333, 0.0, 0.2557], ["H", 0.1667, 0.1667, 0.2557], ["H", 0.3333, 0.5, 0.2557], ["H", 0.5, 0.8333, 0.2557], ["H", 0.5, 0.3333, 0.2557], ["H", 0.6667, 0.6667, 0.2557], ["H", 0.8333, 0.0, 0.2557], ["H", 0.6667, 0.1667, 0.2557], ["H", 0.8333, 0.5, 0.2557], ["H", 0.0, 0.8333, 0.2557], ["H", 0.0, 0.3333, 0.2557], ["O", 0.6959, 0.8821, 0.7315], ["O", 0.1826, 0.1912, 0.6754], ["O", 0.3468, 0.5195, 0.6767], ["O", 0.3585, 0.6863, 0.6319], ["Al", 0.8224, 0.1865, 0.6989], ["O", 0.9644, 0.6223, 0.9106], ["N", 0.4387, 0.8973, 0.794], ["O", 0.1617, 0.6426, 0.8027], ["Al", 0.1849, 0.2279, 0.8236], ["O", 0.5137, 0.0038, 0.6317], ["N", 0.9396, 0.7851, 0.7954], ["O", 0.8316, 0.1918, 0.7363], ["O", 0.6944, 0.836, 0.9658], ["In", 0.1398, 0.6288, 0.8898], ["Al", 0.6047, 0.1761, 0.8577], ["In", 0.277, 0.7486, 0.7654], ["In", 0.9017, 0.0746, 0.8805], ["Al", 0.5255, 0.8485, 0.7179], ["Al", 0.6465, 0.3583, 0.7946], ["Al", 0.4804, 0.3383, 0.9487], ["In", 0.8101, 0.8242, 0.7001], ["O", 0.4494, 0.6919, 0.8578], ["Al", 0.8268, 0.0319, 0.7515], ["O", 0.0221, 0.0067, 0.6322], ["In", 0.3258, 0.8325, 0.6608], ["O", 0.6713, 0.3306, 0.6301], ["O", 0.4964, 0.3649, 0.6717], ["O", 0.8434, 0.6158, 0.8587], ["In", 0.5359, 0.8789, 0.8326], ["N", 0.706, 0.0782, 0.8567], ["In", 0.3613, 0.0788, 0.7253], ["In", 0.0446, 0.7521, 0.7203], ["O", 0.7417, 0.0526, 0.7829], ["Al", 0.3311, 0.359, 0.66], ["O", 0.1016, 0.8352, 0.8653], ["Al", 0.161, 0.0193, 0.662], ["O", 0.0055, 0.8825, 0.9187], ["O", 0.8239, 0.8489, 0.8703], ["O", 0.5278, 0.9869, 0.9627], ["Al", 0.977, 0.1468, 0.9451], ["O", 0.1833, 0.1672, 0.7881], ["O", 0.8125, 0.4639, 0.7751], ["Al", 0.6613, 0.5196, 0.6588], ["O", 0.513, 0.9957, 0.7341], ["O", 0.3372, 0.1622, 0.9623], ["Al", 0.7979, 0.6284, 0.7727], ["O", 0.744, 0.689, 0.9144], ["N", 0.3213, 0.0111, 0.6814], ["O", 0.4303, 0.0445, 0.8452], ["O", 0.5017, 0.5211, 0.6312], ["O", 0.2082, 0.9699, 0.8147], ["O", 0.151, 0.6717, 0.6847], ["O", 0.8248, 0.9989, 0.9233], ["In", 0.846, 0.1711, 0.8207], ["Al", 0.4095, 0.2825, 0.8824], ["O", 0.8524, 0.6881, 0.9649], ["Al", 0.2322, 0.3795, 0.9259], ["O", 0.9926, 0.3524, 0.8006], ["O", 0.0668, 0.2326, 0.9116], ["O", 0.384, 0.3513, 0.9165], ["Al", 0.1364, 0.4885, 0.8209], ["Al", 0.6625, 0.9613, 0.9446], ["O", 0.8288, 0.1477, 0.9642], ["N", 0.0099, 0.8545, 0.6842], ["O", 0.2971, 0.2086, 0.8497], ["O", 0.192, 0.9071, 0.7542], ["Al", 0.8439, 0.8335, 0.9414], ["In", 0.9581, 0.3968, 0.7582], ["O", 0.6258, 0.5166, 0.7949], ["O", 0.3357, 0.6697, 0.9661], ["Al", 0.5767, 0.0461, 0.7705], ["O", 0.6542, 0.8434, 0.632], ["Al", 0.1013, 0.9655, 0.7809], ["O", 0.9681, 0.3395, 0.6824], ["Al", 0.2501, 0.0146, 0.8567], ["Al", 0.9149, 0.7472, 0.8897], ["O", 0.9801, 0.4925, 0.6311], ["Al", 0.8315, 0.3476, 0.6534], ["In", 0.2256, 0.9686, 0.9297], ["O", 0.8354, 0.6964, 0.7373], ["O", 0.3223, 0.1582, 0.631], ["In", 0.4943, 0.5634, 0.8241], ["O", 0.2629, 0.4251, 0.8217], ["O", 0.6815, 0.1734, 0.677], ["O", 0.0845, 0.5997, 0.7407], ["O", 0.1426, 0.8139, 0.9645], ["O", 0.1328, 0.3639, 0.742], ["N", 0.5251, 0.1778, 0.7826], ["O", 0.3101, 0.0904, 0.8932], ["Al", 0.6855, 0.4533, 0.8605], ["O", 0.2757, 0.8077, 0.9146], ["O", 0.6458, 0.6638, 0.676], ["In", 0.1956, 0.5182, 0.7059], ["O", 0.3713, 0.6965, 0.7311], ["O", 0.4794, 0.4837, 0.9654], ["O", 0.2671, 0.5494, 0.913], ["O", 0.1647, 0.837, 0.6315], ["O", 0.9949, 0.0398, 0.7524], ["O", 0.9883, 0.0036, 0.9652], ["In", 0.008, 0.1856, 0.6538], ["Al", 0.3655, 0.7259, 0.931], ["N", 0.995, 0.1091, 0.8372], ["O", 0.1491, 0.3124, 0.9622], ["In", 0.4981, 0.1805, 0.6592], ["O", 0.8052, 0.6446, 0.6304], ["O", 0.8005, 0.4834, 0.6739], ["O", 0.682, 0.3334, 0.8326], ["O", 0.5322, 0.4782, 0.8634], ["O", 0.0652, 0.5226, 0.8523], ["O", 0.6354, 0.3379, 0.9626], ["In", 0.0297, 0.7002, 0.8273], ["Al", 0.3921, 0.0348, 0.8062], ["O", 0.1955, 0.344, 0.6303], ["In", 0.5996, 0.7085, 0.8888], ["Al", 0.6749, 0.0058, 0.6531], ["Al", 0.9847, 0.6519, 0.9479], ["O", 0.313, 0.2305, 0.7344], ["O", 0.9942, 0.5111, 0.9646], ["In", 0.9832, 0.6715, 0.6572], ["In", 0.86, 0.8748, 0.8258], ["Al", 0.1657, 0.2206, 0.751], ["O", 0.5905, 0.2936, 0.8835], ["Al", 0.5011, 0.6732, 0.6561], ["N", 0.8267, 0.174, 0.6324], ["O", 0.5242, 0.845, 0.6787], ["O", 0.6448, 0.7786, 0.8138], ["O", 0.5441, 0.8258, 0.9186], ["O", 0.8193, 0.0315, 0.6822]]}, "definitions": "The barrier for holes is the channel's valence edge less the insulator's, and that for electrons is the insulator's conduction edge less the channel's. By our own rule, the glass's valence edge passes over one filled level for every 20 anions, which in oxides usually puts it 0.2 to 0.7 eV under the highest, and with nitrogen can put it further. Its conduction edge passes over up to as many empty levels that are spread over fewer than ten atoms.", "run_times": ["r²SCAN and HSE06 on the channel's crystal (8 atoms): 8 s on 16 vCPUs (Intel Xeon).", "melt, quench and vibrations of the glass with PET-MAD, 6 runs (122 atoms): 2,618 to 3,286 s each on 4 vCPUs (AMD EPYC).", "r²SCAN relaxation of the glass in the DFT code, 6 runs (122 atoms): 115 to 211 s each on 16 vCPUs (AMD EPYC, Intel Xeon).", "levels of the glass in the DFT code, once with HSE06 and twice with dielectric-dependent PBE0, 6 runs (122 atoms): 217 to 727 s each on 16 vCPUs (AMD EPYC, Intel Xeon).", "melt and quench of the insulator on the channel with PET-MAD, 10 runs (296 atoms): 1,375 to 2,156 s each on 16 vCPUs (AMD EPYC).", "r²SCAN relaxation of the stack in the DFT code, 10 runs (392 atoms): 170 to 705 s each on 16 vCPUs (AMD EPYC, Intel Xeon)."]}